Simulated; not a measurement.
{"formula": "Nb3Br7Cl", "space_group": "P3m1", "property": "one free layer's structure and bands, and the energy to peel it off the crystal", "method": {"name": "r²SCAN+rVV10, with HSE06 for the gap that is marked so", "program": "dft", "known_error": "Layers with moments or a Hubbard U are all but untested against measurement, and in our tests of r²SCAN+rVV10 on others its exfoliation energies lay within the wide scatter of measurements for three crystals and 35% under the one measurement for a fourth, the gaps of 11 monolayers were on average a fifth narrower than tunnelling spectra give on a substrate (which itself narrows them), and the ionisation energies of three dichalcogenides were within 0.15 eV of the usual values on a substrate, so that with the narrow gaps their affinities came out 0.4 to 0.6 eV too large, while wide-gap BN's ionisation energy was 1.5 eV too small. Those tests were all without HSE06."}, "notes": ["A layer's two faces differ, and the crystal's layers all point one way, so the free layer's energy includes that of the field across it, which the crystal lacks.", "The layer is polar, so its ionisation energies and affinities are for its lower face and then its upper one, by the heights in its structure.", "The layer's values leave out spin–orbit coupling.", "The free layer keeps the order of spins that it has within the crystal, though the crystal as a whole is antiferromagnetic, and no other was tried.", "The shortest contact between the crystal's layers is Br–Cl.", "The layer was relaxed with about 14 Å of vacuum between its images, keeping its symmetry, and wasn't tested for distortions or unstable vibrations. Its cell is converged to about 0.3% by its stress, with any steps made between relaxations in fixed cells.", "The space group and the ground state are the bulk crystal's, as are the sizes of the errors in the later notes, though their warnings about the method hold for the layer too.", "The remaining notes are on the crystal's structure and ground state.", "r²SCAN+rVV10 can choose the wrong magnetic order, or give one to a crystal that really has none."], "caution": "Some of these results are doubtful; see the notes after them.", "values": {"exfoliation_energy_meV_per_Å2": 16.0, "exfoliation_energy_meV_per_atom": 63, "layer_band_gap_eV": 0.62, "layer_gap_is_direct": false, "layer_least_direct_gap_within_one_spin_eV": 0.92, "layer_valence_top_at": "K", "layer_conduction_bottom_at": "M", "layer_band_gap_hse06_eV": 1.2, "layer_ionisation_energy_eV": [4.82, 5.09], "layer_electron_affinity_eV": [4.2, 4.47], "layer_step_in_vacuum_level_eV": 0.27, "layer_magnetic_order": "ferromagnetic", "layer_net_moment_μB_per_formula_unit": 1.0, "layer_thickness_between_outermost_nuclei_Å": 3.59, "layer_strain_when_freed_percent": 0.0, "layer_spacing_in_the_crystal_Å": 6.48, "shortest_contact_between_layers_Å": 3.56}, "structure": {"free_layer": {"layer_group_in_its_standard_setting": "p3m1", "cell": {"a": 7.052, "b": 7.052, "gamma": 120.0}, "columns": ["element", "x", "y", "height_Å", "moment_within_its_sphere_μB"], "atoms": [["Nb", 0.1991, 0.3981, -0.026, 0.18], ["Nb", 0.1991, 0.8009, -0.026, 0.18], ["Nb", 0.6019, 0.8009, -0.026, 0.18], ["Br", 0.0006, 0.5003, -1.793, 0.03], ["Br", 0.4997, 0.5003, -1.793, 0.03], ["Br", 0.4997, 0.9994, -1.793, 0.03], ["Br", 0.0, 0.0, -1.427, -0.01], ["Br", 0.3386, 0.1693, 1.423, 0.01], ["Br", 0.8307, 0.1693, 1.423, 0.01], ["Br", 0.8307, 0.6614, 1.423, 0.01], ["Cl", 0.3333, 0.6667, 1.793, -0.01]], "relaxed_in": "r²SCAN+rVV10"}, "bulk_crystal": {"cell": {"a": 7.052, "c": 6.479}, "sites": [["Nb", "3d", 0.199, 0.801, 0], ["Br", "1a", 0, 0, 0.2167], ["Br", "3d", 0.5007, 0.4993, 0.2709], ["Br", "3d", 0.8309, 0.1691, 0.7745], ["Cl", "1b", "1/3", "2/3", 0.721]], "relaxed_in": "r²SCAN+rVV10", "starting_structure": "a calculated one from the Alexandria database"}}, "ground_state": {"method": "r²SCAN+rVV10", "program": "dft", "energy_above_hull_meV_per_atom": 5, "magnetic_order": "antiferromagnetic"}, "notes_on_the_results": {"notes": ["The edges of the layer's gap belong to opposite spins.", "Where the edges lie is less sure than the gap, since other valleys may come close.", "In HSE06, by the DFT code, at the same positions and without spin–orbit coupling or a dipole correction, the layer's gap is 1.20 eV. The crystal's gap in HSE06 is 1.18 eV.", "The remaining notes are on the crystal's structure and ground state.", "Where a spin is spread over several atoms, as here, the gap in r²SCAN+rVV10 was typically about half of HSE06's in our tests."]}, "run_times": {"this_property": ["r²SCAN+rVV10 single point, 6 runs (22 atoms, 75 k-points, spin-polarised): 12 s to 1.8 min each on 16 vCPUs, summing to 4.4 min.", "r²SCAN+rVV10 single point, 2 runs (11 atoms, 25 k-points, spin-polarised, cell with vacuum): 36 s each on 4 vCPUs (Intel Xeon).", "r²SCAN+rVV10 relaxation in a fixed cell (11 atoms, 25 k-points, spin-polarised, cell with vacuum, 5 steps): 15 s on 16 vCPUs (Intel Xeon).", "r²SCAN+rVV10 single point with band energies, 2 runs (11 atoms, 25 k-points, spin-polarised, cell with vacuum): 64 s (bands at 50 k-points) and 90 s (bands at 60 k-points) on 16 vCPUs (Intel Xeon).", "HSE06 single point with band energies, 2 runs (spin-polarised): 58 s (22 atoms, 18 k-points, bands at 2 k-points) and 1.8 min (11 atoms, 9 k-points, bands at 4 k-points, cell with vacuum) on 16 vCPUs.", "Together these used 2.7 vCPU-hours."]}}